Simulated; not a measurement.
{"formula": "K2MnS2", "space_group": "Ibam", "property": "band gap", "method": {"name": "HSE06, without phonons or spin–orbit coupling", "program": "dft", "known_error": "In our tests on eight chalcogenides of divalent manganese, HSE06 missed the measured gap by 0.3 eV on average, and was about 1 eV too narrow in the one oxide."}, "notes": ["HSE06's band edges were sought on its k-mesh, at points where the ground state's bands lie at or near their edges, and where its own levels pointed to a narrower gap. So a place that symmetry doesn't fix is usually taken from those bands, and is only rough.", "Excitations within a partly filled d shell can absorb light far below this gap.", "Coordinates of k are in the reciprocal axes of the conventional cell.", "The remaining notes are on the crystal's structure and ground state.", "r²SCAN+rVV10 can choose the wrong magnetic order, or give one to a crystal that really has none."], "values": {"band_gap_eV": 3.64, "gap_type": "indirect", "valence_top_at": "near k = (0, 0, 0.39)", "conduction_bottom_at": "Γ", "least_direct_gap_eV": 3.78, "least_direct_gap_at": "Γ"}, "structure": {"cell": {"a": 6.86, "b": 12.575, "c": 6.055}, "sites": [["K", "8j", 0.1564, 0.3527, 0], ["Mn", "4a", 0, 0, 0.25], ["S", "8j", 0.195, 0.1035, 0]], "relaxed_in": "r²SCAN+rVV10", "starting_structure": "a measured one from the Crystallography Open Database"}, "ground_state": {"method": "r²SCAN+rVV10", "program": "dft", "energy_above_hull_meV_per_atom": 0, "band_gap_eV": 2.84, "magnetic_order": "antiferromagnetic"}, "run_times": {"this_property": ["HSE06 single point with band energies (10 atoms, 32 k-points, bands at 5 k-points, spin-polarised): 51 s on 16 vCPUs (AMD EPYC)."]}}